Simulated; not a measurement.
{"series": "Reductive elimination of H–OMe from MH(OMe), in the gas", "what_changes": "the central atom, M", "about": "These values are gathered from the members' own records, and the series may have further members that aren't given here. A pair of members is compared in the methods that have both. The methods disagree on it if two put it in opposite orders, each by more than any stated margin, and it's otherwise too close to tell if one is within that margin. Signs are counted likewise. A percentage is null where the mean size is within the margin. Agreement between methods doesn't show that they're right.", "quantities": [{"quantity": "the reaction's enthalpy at 298 K, in kJ/mol", "methods_and_checks": ["Single points, in Gaussian bases, on PBE0-D3(BJ) structures, with shared vibrational and spin–orbit terms. CCSD(T) is in a triple-zeta basis, with MP2's correction to quadruple zeta. A member may never have been made. The check that follows covers only the members that are marked as within it. On 16 measured enthalpies of reductive elimination (of H2, CH4, SiH4 or a halogen, mostly from groups 13 and 14), ωB97M-V is off by a mean of 11 kJ/mol (3.7%), and passes the marks that were set beforehand."], "members": [{"member": "ZnH(OMe)", "ωB97M-V": 20.3, "PBE0-D3(BJ)": 19.0, "r²SCAN-D4": 43.0, "ωB97M(2)": 26.1, "CCSD(T)": 29.7}, {"member": "SeH(OMe)", "ωB97M-V": 88.8, "PBE0-D3(BJ)": 97.2, "r²SCAN-D4": 103.0, "ωB97M(2)": 98.1, "CCSD(T)": 87.4}, {"member": "TeH(OMe)", "note": "Te has a degenerate ground state, whose spin–orbit lowering (about 27 kJ/mol to first order) is treated only roughly, and may be missed in part or wholly. Every method shares that error.", "ωB97M-V": 37.0, "PBE0-D3(BJ)": 44.5, "r²SCAN-D4": 47.3, "ωB97M(2)": 46.7, "CCSD(T)": 39.2}], "agreement": {"margin": 4.0, "all methods": {"on_each_member's_sign": {"agree": 3, "disagree": 0}, "on_each_pair's_order": {"agree": 3, "disagree": 0}}, "PBE0-D3(BJ) against ωB97M-V": {"on_each_member's_sign": {"agree": 3, "disagree": 0}, "on_each_pair's_order": {"agree": 3, "disagree": 0}, "mean_difference": 4.87, "mean_absolute_difference_as_percent_of_the_mean_size": 11.8, "mean_absolute_difference_in_changes_between_members_as_percent_of_their_mean_size": 14.2}, "r²SCAN-D4 against ωB97M-V": {"on_each_member's_sign": {"agree": 3, "disagree": 0}, "on_each_pair's_order": {"agree": 3, "disagree": 0}, "mean_difference": 15.7, "mean_absolute_difference_as_percent_of_the_mean_size": 32.3, "mean_absolute_difference_in_changes_between_members_as_percent_of_their_mean_size": 18.1}, "ωB97M(2) against ωB97M-V": {"on_each_member's_sign": {"agree": 3, "disagree": 0}, "on_each_pair's_order": {"agree": 3, "disagree": 0}, "mean_difference": 8.27, "mean_absolute_difference_as_percent_of_the_mean_size": 17.0, "mean_absolute_difference_in_changes_between_members_as_percent_of_their_mean_size": 5.7}, "CCSD(T) against ωB97M-V": {"on_each_member's_sign": {"agree": 3, "disagree": 0}, "on_each_pair's_order": {"agree": 3, "disagree": 0}, "mean_difference": 3.4, "mean_absolute_difference_as_percent_of_the_mean_size": 8.9, "mean_absolute_difference_in_changes_between_members_as_percent_of_their_mean_size": 15.8}}}, {"quantity": "the saddle point's enthalpy over the separate reactants at 298 K, in kJ/mol", "methods_and_checks": ["Single points, in Gaussian bases, on PBE0-D3(BJ) structures, with shared vibrational and spin–orbit terms. CCSD(T) is in a triple-zeta basis, with MP2's correction to quadruple zeta. A member may never have been made. The check that follows covers only the members that are marked as within it. A check on 9 measured activation energies (of β-hydride elimination from alkyls of B, Al and Ga, and of the decay of SiH4, Si2H6 and GeH4) missed its marks, as only 5 gave a saddle in PBE0. With ωB97M-V added for such saddles, 9 of the same cases give one, and ωB97M-V is off by a mean of 10 kJ/mol (6.3%), and most on Si2H6, whose saddle lies under its products. Its changes between like molecules are 83% off, and too few are clear for a verdict."], "members": [{"member": "ZnH(OMe)", "ωB97M-V": 266.0, "PBE0-D3(BJ)": 248.9, "r²SCAN-D4": 241.6, "ωB97M(2)": 265.9, "CCSD(T)": 252.3}, {"member": "SeH(OMe)", "note": "The saddle is a singlet, and leads to products of that spin or to their complex. Reaching the triplet product needs a change of spin, and a saddle in that spin may lie lower.", "ωB97M-V": 169.4, "PBE0-D3(BJ)": 164.7, "r²SCAN-D4": 157.7, "ωB97M(2)": 166.8, "CCSD(T)": 162.9}, {"member": "TeH(OMe)", "note": "The saddle is a singlet, and leads to products of that spin or to their complex. Reaching the triplet product needs a change of spin, and a saddle in that spin may lie lower. Te has a degenerate ground state, whose spin–orbit lowering (about 27 kJ/mol to first order) is treated only roughly, and may be missed in part or wholly. Every method shares that error.", "ωB97M-V": 163.1, "PBE0-D3(BJ)": 155.2, "r²SCAN-D4": 147.9, "ωB97M(2)": 158.6, "CCSD(T)": 154.7}], "agreement": {"margin": 4.0, "all methods": {"on_each_member's_sign": {"agree": 3, "disagree": 0}, "on_each_pair's_order": {"agree": 3, "disagree": 0}}, "PBE0-D3(BJ) against ωB97M-V": {"on_each_member's_sign": {"agree": 3, "disagree": 0}, "on_each_pair's_order": {"agree": 3, "disagree": 0}, "mean_difference": -9.9, "mean_absolute_difference_as_percent_of_the_mean_size": 5.0, "mean_absolute_difference_in_changes_between_members_as_percent_of_their_mean_size": 12.1}, "r²SCAN-D4 against ωB97M-V": {"on_each_member's_sign": {"agree": 3, "disagree": 0}, "on_each_pair's_order": {"agree": 3, "disagree": 0}, "mean_difference": -17.1, "mean_absolute_difference_as_percent_of_the_mean_size": 8.6, "mean_absolute_difference_in_changes_between_members_as_percent_of_their_mean_size": 12.3}, "ωB97M(2) against ωB97M-V": {"on_each_member's_sign": {"agree": 3, "disagree": 0}, "on_each_pair's_order": {"agree": 3, "disagree": 0}, "mean_difference": -2.4, "mean_absolute_difference_as_percent_of_the_mean_size": 1.2, "mean_absolute_difference_in_changes_between_members_as_percent_of_their_mean_size": 4.3}, "CCSD(T) against ωB97M-V": {"on_each_member's_sign": {"agree": 3, "disagree": 0}, "on_each_pair's_order": {"agree": 3, "disagree": 0}, "mean_difference": -9.53, "mean_absolute_difference_as_percent_of_the_mean_size": 4.8, "mean_absolute_difference_in_changes_between_members_as_percent_of_their_mean_size": 7.0}}}]}